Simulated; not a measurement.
{"formula": "Sr3Nb2O8", "space_group": "R-3m", "property": "large polarons", "method": {"name": "r²SCAN, by Fröhlich's model and Feynman's solution of it, from the band masses, the Born charges and the vibrations at Γ", "program": "dft", "known_error": "In our tests on six simple semiconductors and halides, the electrons' coupling lay within 20% of the value that follows from measurements in five (listed by Devreese, arXiv:cond-mat/0004497) and was half of it in CuCl (whose measured phonon we took from memory), and holes, edges of d or f bands and compounds of Pb, Bi or Po weren't tested."}, "notes": ["Masses are in electron masses, at the polar phonons' energy from each band edge, and α is the Fröhlich coupling. The model leaves out short-range forces, which can trap a carrier whatever its α.", "Here k is in the reciprocal vectors of the cell that is given.", "The remaining notes are on the crystal's structure and ground state.", "In a wide-gap oxide of Ti, V, Nb, Ta, Mo or W, the gap in r²SCAN is typically 0 to 15% below the measured edge of absorption, by our tests."], "caution": "Some of these results are doubtful; see the notes after them.", "values": {"electron_frohlich_coupling": null, "electron_polaron_binding_meV": null, "electron_polaron_mass_m_e": null, "hole_frohlich_coupling": null, "hole_polaron_binding_meV": null, "hole_polaron_mass_m_e": null, "mean_longitudinal_polar_phonon_meV": null}, "structure": {"cell": {"a": 5.927, "c": 20.098}, "sites": [["Sr", "3a", 0, 0, 0], ["Sr", "6c", 0, 0, 0.1945], ["Nb", "6c", 0, 0, 0.404], ["O", "6c", 0, 0, 0.3131], ["O", "18h", 0.1629, 0.8371, 0.1008]], "relaxed_in": "r²SCAN", "starting_structure": "a calculated one from the Alexandria database"}, "ground_state": {"method": "r²SCAN", "program": "dft", "energy_above_hull_meV_per_atom": 62, "magnetic_order": "none"}, "notes_on_the_results": {"notes": ["A vibration at Γ is imaginary, at 103i cm⁻¹, so the crystal would distort. That vibration's kinetic energy is 100% O.", "ε∞ is 3.43. What follows is for the undistorted crystal, and leaves out any vibration that stays imaginary with the long wave's own field. By the others, 1/ε∞ − 1/ε₀, as a mean over directions, is 0.258. The longitudinal polar modes that screen most lie between 15 and 105 meV. One mean stands for them only roughly. Of all this, only ε∞ counts as a value.", "Electrons, at Γ: the conductivity mass is 0.45, and α uses ⟨√m⟩² = 0.45. Summed over the polar modes, α is 3.62, and with a mean phonon of 36 meV the length √(ħ/2mω) is 15.3 Å. The polaron is bound by 138 meV, and its mass is 1.0. None of these numbers for the electrons counts as a value, since the crystal would distort.", "Holes, at a point near k = (0.43, 0, 1.4): the conductivity mass is 2.4, and α uses ⟨√m⟩² = 2.6. Summed over the polar modes, α is 8.63, and with a mean phonon of 36 meV the length √(ħ/2mω) is 6.4 Å. The polaron is bound by 390 meV, and its mass is 210. With the band's anisotropy, the coupling is taken to add to the polaron's mass as α = 9.62 would in a round band. By direction and band, the masses run from about 1.4 to 5.1 or more, so one mass stands for them only roughly. The polaron's binding and mass are unsure, since so strongly coupled a carrier may well trap itself and hop, which a large polaron's model doesn't describe. Another valley at Γ, 0.05 eV further from the gap, is left out. None of these numbers for the holes counts as a value, since the crystal would distort."]}, "run_times": {"this_property": ["r²SCAN DFPT Γ-point phonons, permittivity and Born charges with their ground state (13 atoms, 4×4×4 k-mesh, further k-points of its own for the field's response): 18 s on 16 vCPUs (AMD EPYC).", "r²SCAN single point with band energies, 4 runs (13 atoms, 4×4×4 k-mesh): from 6 s (bands at 1 k-point) to 12 s (bands at 56 k-points) on 4 vCPUs (AMD EPYC), summing to 32 s.", "r²SCAN single point with band energies (13 atoms, 4×4×4 k-mesh, bands at 197 k-points): 8 s on 16 vCPUs (AMD EPYC).", "Together these used 9.1 vCPU-minutes."]}}